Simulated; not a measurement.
{"material": "Ni(001) on Si₃N₄(10−10) (α-silicon nitride structure)", "family": "metal films on covalent crystals", "design": {"metal": "Ni(001)", "substrate": "alpha-Si3N4(10-10)"}, "interface": "Ni(001) on Si₃N₄(10−10) (α-silicon nitride structure)", "metal_structure": "fcc", "model": "A clean film on a clean face, at 0 K. It is strained to a common cell with at least six of its atoms to a layer, and never to a smaller one or a multiple of that, even where the two lattices match, so it usually meets the face at many different sites. The work of adhesion is the work to part them, or twice the metal's surface energy if that is less. The contact angle follows from it by the Young–Dupré equation.", "method": "r²SCAN+rVV10 with PAW at 450 eV, in the DFT code. The learned potential PET-MAD searched for the face's reconstruction and the film's placing, and DFT relaxed the lowest that it found, with the ceramic's lower half held and the film's outer layers rigid. There is no dipole correction. The search left different reconstructions on the slab's top and its underside. The ceramic's surface energy is that of a slab with the lower of those two reconstructions on both sides, by r²SCAN+rVV10, with its own PAW datasets and a smooth cutoff centred on 510 eV. Each material's crystal, the ceramic's surface energy, the metal's and an insulator's band edges were calculated once beforehand, and aren't among this design's timed runs. The crystals and edges are from the DFT code, and a surface energy whose method isn't given above is from the DFT code.", "check_against_measurements": {"summary": "This method failed its check. The work of adhesion was compared with published wetting, mostly read at second hand. Nearly all is of liquid drops, whose works were divided by 0.78, the median ratio of the liquids' measured tensions to the calculated surface energies. On 27 pairs, changes were 0.65 J/m² off, where 0.45 was allowed and predicting none gives 0.61, and the values were 0.7 J/m² too high on average, perhaps because the measured faces were oxidised. Changes of metal on one crystal were 0.44 off, against 0.70, and changes of crystal 0.92, against 0.36. The angle was not scored, and the height and the barrier are unchecked. Only six of the listed crystals were compared, and no film of Sb, Bi or a compound.", "properties": {}}, "warnings": ["The pair was screened for reactions by a potential with no spin, which can miss this metal's."], "caution": "Some of these results are doubtful; see the notes after them.", "work_of_adhesion_J_per_m2": null, "work_to_part_J_per_m2": null, "work_to_part_before_sides_relax_J_per_m2": null, "work_to_part_by_PET_MAD_J_per_m2": null, "given_back_as_sides_relax_J_per_m2": null, "contact_angle_degrees": null, "metal_surface_energy_J_per_m2": 2.91, "ceramic_surface_energy_mean_of_both_faces_J_per_m2": 2.9, "first_layer_above_highest_ceramic_atom_angstrom": 1.61, "first_layer_to_nearest_ceramic_atom": {"Ni–Si": {"least_angstrom": 2.12, "mean_angstrom": 2.62, "film_atoms": 15, "film_atoms_near_the_least": 6, "near_means_within_angstrom": 0.35}, "Ni–N": {"least_angstrom": 1.88, "mean_angstrom": 2.54, "film_atoms": 15, "film_atoms_near_the_least": 7, "near_means_within_angstrom": 0.35}}, "in_the_top_angstrom_of_a_cell_of_the_bare_face": "5 N and 3 Si, for the reconstruction under the film", "area_angstrom2": 86.9, "film_principal_strains": [0.0243, -0.0583], "angle_as_laid_between_film_shortest_in_plane_bond_and_face_shortest_repeat_degrees": 24.7, "k_mesh": [5, 2, 1], "electron_barrier_with_HSE06_edges_eV": null, "ceramic_HSE06_gap_on_its_mesh_eV": 6.14, "barrier_range_over_the_middle_atoms_eV": null, "barrier_definition": "The bulk's HSE06 conduction edge, lined up on the electrostatic potential at the slab's middle atoms, less the slab's r²SCAN+rVV10 Fermi level. The range is the span of those atoms' line-ups. That span is between single sites of a thin, relaxed slab, and isn't the mean's error. In 173 test designs the innermost atoms alone moved the mean by at most about 0.25 eV.", "bulk_HSE06_and_r2SCAN_edges_seconds_on_16_CPUs": 224, "crystals": ["Si₃N₄ is indexed in P31c, with a = 7.742 Å, c = 5.614 Å, as DFT relaxed it. It started from the Materials Project's entry mp-2245, which PET-MAD relaxed first."], "structure_relaxed_by_PET_MAD": {"cell_angstrom": [[0.0, 5.614, 0.0], [-15.484, 0.0, 0.0], [0.0, 0.0, 30.103]], "elements": ["Si", "Si", "Si", "Si", "N", "N", "N", "N", "N", "N", "N", "N", "N", "N", "Si", "Si", "Si", "Si", "Si", "Si", "Si", "Si", "N", "N", "N", "N", "N", "N", "N", "N", "N", "N", "N", "N", "Si", "Si", "Si", "Si", "Si", "Si", "Si", "Si", "N", "N", "N", "N", "N", "N", "N", "N", "N", "N", "Si", "Si", "Si", "Si", "Si", "Si", "Si", "Si", "N", "N", "N", "N", "N", "N", "N", "N", "N", "N", "Si", "Si", "Si", "Si", "Si", "Si", "Si", "Si", "N", "N", "N", "N", "N", "N", "N", "N", "N", "N", "N", "N", "Si", "Si", "Si", "Si", "Si", "Si", "Si", "Si", "N", "N", "N", "N", "N", "N", "N", "N", "N", "N", "Si", "Si", "Si", "Si", "Ni", "Ni", "Ni", "Ni", "Ni", "Ni", "Ni", "Ni", "Ni", "Ni", "Ni", "Ni", "Ni", "Ni", "Ni", "Ni", "Ni", "Ni", "Ni", "Ni", "Ni", "Ni", "Ni", "Ni", "Ni", "Ni", "Ni", "Ni", "Ni", "Ni", "Ni", "Ni", "Ni", "Ni", "Ni", "Ni", "Ni", "Ni", "Ni", "Ni", "Ni", "Ni", "Ni", "Ni", "Ni", "Ni", "Ni", "Ni", "Ni", "Ni", "Ni", "Ni", "Ni", "Ni", "Ni", "Ni", "Ni", "Ni", "Ni", "Ni"], "positions_angstrom": [[-2.397, 2.64, 6.534], [-10.139, 2.64, 6.534], [-4.316, 4.49, 6.71], [-12.058, 4.49, 6.71], [-6.486, 2.674, 5.5], [-14.228, 2.674, 5.5], [-5.366, 0.078, 5.989], [-13.108, 0.078, 5.989], [-3.924, 2.968, 5.928], [-11.666, 2.968, 5.928], [-1.309, 1.409, 6.053], [-9.051, 1.409, 6.053], [-1.311, 3.94, 6.152], [-9.053, 3.94, 6.152], [-0.106, 2.694, 6.346], [-7.848, 2.694, 6.346], [-1.415, 5.501, 6.854], [-9.157, 5.501, 6.854], [-6.213, 0.022, 7.577], [-13.955, 0.022, 7.577], [-5.227, 1.82, 6.013], [-12.969, 1.82, 6.013], [-3.04, 5.444, 7.486], [-10.782, 5.444, 7.486], [-5.354, 4.26, 8.086], [-13.096, 4.26, 8.086], [-0.1, 5.583, 8.052], [-7.843, 5.583, 8.052], [-15.394, 2.735, 8.14], [-7.652, 2.735, 8.14], [-5.274, 1.491, 8.033], [-13.016, 1.491, 8.033], [-2.644, 2.432, 8.268], [-10.386, 2.432, 8.268], [-3.626, 1.061, 8.594], [-11.368, 1.061, 8.594], [-6.079, 2.876, 8.725], [-13.822, 2.876, 8.725], [-1.23, 2.677, 9.21], [-8.972, 2.677, 9.21], [-0.337, 5.523, 9.775], [-8.079, 5.523, 9.775], [-1.194, 1.302, 10.279], [-8.936, 1.302, 10.279], [-1.208, 4.09, 10.213], [-8.95, 4.09, 10.213], [-3.872, 0.802, 10.279], [-11.614, 0.802, 10.279], [-6.017, 2.644, 10.432], [-13.76, 2.644, 10.432], [-6.566, 5.425, 10.652], [-14.308, 5.425, 10.652], [-5.442, 1.1, 10.974], [-13.184, 1.1, 10.974], [-2.522, 1.1, 11.358], [-10.264, 1.1, 11.358], [-6.393, 3.907, 11.523], [-14.135, 3.907, 11.523], [-1.59, 3.88, 11.894], [-9.329, 3.883, 11.901], [-2.736, 2.615, 12.204], [-10.473, 2.614, 12.209], [-2.232, 5.402, 12.446], [-9.955, 5.412, 12.459], [-15.494, 3.571, 12.543], [-7.749, 3.575, 12.55], [-5.071, 1.323, 12.657], [-12.809, 1.314, 12.659], [-5.113, 4.132, 12.679], [-12.854, 4.107, 12.684], [-4.206, 2.752, 13.14], [-11.931, 2.735, 13.164], [-5.182, 5.553, 13.658], [-12.916, 5.535, 13.648], [-2.268, 5.543, 14.163], [-9.999, 5.551, 14.186], [-7.556, 3.918, 14.235], [-15.287, 3.902, 14.225], [-6.739, 5.461, 14.378], [-14.47, 5.438, 14.383], [-1.45, 4.13, 14.743], [-9.192, 4.128, 14.77], [-3.875, 5.589, 14.798], [-11.62, 5.558, 14.774], [-3.938, 2.808, 14.873], [-11.666, 2.77, 14.911], [-1.447, 1.348, 14.653], [-9.194, 1.361, 14.716], [-6.747, 2.661, 15.138], [-14.499, 2.628, 15.132], [-7.558, 1.12, 15.198], [-15.313, 1.094, 15.177], [-2.265, 2.732, 15.357], [-9.999, 2.75, 15.477], [-5.268, 2.849, 16.044], [-13.014, 2.746, 16.043], [-4.108, 5.58, 16.507], [-11.839, 5.512, 16.476], [-5.044, 1.392, 17.036], [-12.843, 1.26, 17.008], [-5.303, 4.383, 16.963], [-13.033, 4.275, 16.956], [-0.022, 0.455, 16.767], [-7.725, 0.512, 16.795], [-2.065, 2.439, 17.011], [-9.81, 2.437, 17.138], [-2.704, 5.288, 17.447], [-10.429, 5.284, 17.327], [-1.483, 0.916, 17.561], [-9.251, 0.875, 17.516], [-6.325, 5.863, 17.698], [-14.082, 5.633, 17.575], [-2.292, 3.609, 18.445], [-1.487, 1.597, 19.585], [-0.476, 4.953, 19.419], [-4.41, 2.167, 18.977], [-3.336, 5.701, 19.246], [-7.682, 3.796, 19.421], [-6.607, 1.49, 19.511], [-5.399, 4.369, 19.046], [-9.766, 2.707, 19.043], [-8.669, 6.079, 19.576], [-12.916, 3.966, 19.064], [-12.029, 1.673, 19.015], [-10.694, 4.939, 19.172], [-14.919, 2.705, 19.434], [-13.929, 6.094, 19.622], [-2.015, 5.479, 21.171], [-1.022, 3.299, 21.107], [0.054, 1.023, 21.215], [-4.006, 4.264, 21.024], [-3.107, 2.126, 21.08], [-7.066, 5.384, 21.113], [-6.036, 3.163, 21.073], [-4.986, 0.831, 21.023], [-9.269, 4.368, 21.102], [-8.225, 2.171, 21.121], [-12.25, 5.442, 21.07], [-11.299, 3.261, 20.919], [-10.342, 1.088, 21.024], [-14.352, 4.325, 21.122], [-13.295, 2.151, 21.1], [-2.504, 3.793, 22.87], [-1.472, 1.547, 22.87], [-0.44, 4.916, 22.87], [-4.569, 2.67, 22.87], [-3.536, 6.038, 22.87], [-7.666, 3.793, 22.87], [-6.633, 1.547, 22.87], [-5.601, 4.916, 22.87], [-9.73, 2.67, 22.87], [-8.698, 6.038, 22.87], [-12.827, 3.793, 22.87], [-11.795, 1.547, 22.87], [-10.762, 4.916, 22.87], [-14.892, 2.67, 22.87], [-13.859, 6.038, 22.87], [-1.988, 5.477, 24.603], [-0.956, 3.231, 24.603], [0.077, 0.986, 24.603], [-4.052, 4.354, 24.603], [-3.02, 2.109, 24.603], [-7.149, 5.477, 24.603], [-6.117, 3.231, 24.603], [-5.085, 0.986, 24.603], [-9.214, 4.354, 24.603], [-8.182, 2.109, 24.603], [-12.311, 5.477, 24.603], [-11.278, 3.231, 24.603], [-10.246, 0.986, 24.603], [-14.375, 4.354, 24.603], [-13.343, 2.109, 24.603]]}, "structure_relaxed_by_DFT": {"cell_angstrom": [[0.0, 5.614, 0.0], [-15.484, 0.0, 0.0], [0.0, 0.0, 30.103]], "elements": ["Si", "Si", "Si", "Si", "N", "N", "N", "N", "N", "N", "N", "N", "N", "N", "Si", "Si", "Si", "Si", "Si", "Si", "Si", "Si", "N", "N", "N", "N", "N", "N", "N", "N", "N", "N", "N", "N", "Si", "Si", "Si", "Si", "Si", "Si", "Si", "Si", "N", "N", "N", "N", "N", "N", "N", "N", "N", "N", "Si", "Si", "Si", "Si", "Si", "Si", "Si", "Si", "N", "N", "N", "N", "N", "N", "N", "N", "N", "N", "Si", "Si", "Si", "Si", "Si", "Si", "Si", "Si", "N", "N", "N", "N", "N", "N", "N", "N", "N", "N", "N", "N", "Si", "Si", "Si", "Si", "Si", "Si", "Si", "Si", "N", "N", "N", "N", "N", "N", "N", "N", "N", "N", "Si", "Si", "Si", "Si", "Ni", "Ni", "Ni", "Ni", "Ni", "Ni", "Ni", "Ni", "Ni", "Ni", "Ni", "Ni", "Ni", "Ni", "Ni", "Ni", "Ni", "Ni", "Ni", "Ni", "Ni", "Ni", "Ni", "Ni", "Ni", "Ni", "Ni", "Ni", "Ni", "Ni", "Ni", "Ni", "Ni", "Ni", "Ni", "Ni", "Ni", "Ni", "Ni", "Ni", "Ni", "Ni", "Ni", "Ni", "Ni", "Ni", "Ni", "Ni", "Ni", "Ni", "Ni", "Ni", "Ni", "Ni", "Ni", "Ni", "Ni", "Ni", "Ni", "Ni"], "positions_angstrom": [[-2.397, 2.64, 6.534], [-10.139, 2.64, 6.534], [-4.316, 4.49, 6.71], [-12.058, 4.49, 6.71], [-6.486, 2.674, 5.5], [-14.228, 2.674, 5.5], [-5.366, 0.078, 5.989], [-13.108, 0.078, 5.989], [-3.924, 2.968, 5.928], [-11.666, 2.968, 5.928], [-1.309, 1.409, 6.053], [-9.051, 1.409, 6.053], [-1.311, 3.94, 6.152], [-9.053, 3.94, 6.152], [-0.106, 2.694, 6.346], [-7.848, 2.694, 6.346], [-1.415, 5.501, 6.854], [-9.157, 5.501, 6.854], [-6.213, 0.022, 7.577], [-13.955, 0.022, 7.577], [-5.227, 1.82, 6.013], [-12.969, 1.82, 6.013], [-3.04, 5.444, 7.486], [-10.782, 5.444, 7.486], [-5.354, 4.26, 8.086], [-13.096, 4.26, 8.086], [-0.1, 5.583, 8.052], [-7.843, 5.583, 8.052], [-15.394, 2.735, 8.14], [-7.652, 2.735, 8.14], [-5.274, 1.491, 8.033], [-13.016, 1.491, 8.033], [-2.644, 2.432, 8.268], [-10.386, 2.432, 8.268], [-3.626, 1.061, 8.594], [-11.368, 1.061, 8.594], [-6.079, 2.876, 8.725], [-13.822, 2.876, 8.725], [-1.23, 2.677, 9.21], [-8.972, 2.677, 9.21], [-0.337, 5.523, 9.775], [-8.079, 5.523, 9.775], [-1.194, 1.302, 10.279], [-8.936, 1.302, 10.279], [-1.208, 4.09, 10.213], [-8.95, 4.09, 10.213], [-3.872, 0.802, 10.279], [-11.614, 0.802, 10.279], [-6.017, 2.644, 10.432], [-13.76, 2.644, 10.432], [-6.566, 5.425, 10.652], [-14.308, 5.425, 10.652], [-5.442, 1.1, 10.974], [-13.184, 1.1, 10.974], [-2.522, 1.1, 11.358], [-10.264, 1.1, 11.358], [-6.393, 3.907, 11.523], [-14.135, 3.907, 11.523], [-1.595, 3.884, 11.892], [-9.333, 3.885, 11.9], [-2.74, 2.617, 12.199], [-10.476, 2.616, 12.206], [-2.243, 5.404, 12.444], [-9.962, 5.413, 12.461], [-15.499, 3.588, 12.541], [-7.754, 3.586, 12.55], [-5.076, 1.325, 12.654], [-12.814, 1.319, 12.656], [-5.115, 4.136, 12.675], [-12.86, 4.113, 12.686], [-4.211, 2.755, 13.132], [-11.934, 2.74, 13.16], [-5.188, 5.556, 13.655], [-12.929, 5.543, 13.644], [-2.275, 5.557, 14.16], [-10.008, 5.555, 14.186], [-7.568, 3.929, 14.235], [-15.299, 3.92, 14.222], [-6.747, 5.471, 14.372], [-14.48, 5.455, 14.388], [-1.456, 4.149, 14.74], [-9.202, 4.135, 14.778], [-3.882, 5.597, 14.792], [-11.631, 5.569, 14.766], [-3.952, 2.819, 14.863], [-11.674, 2.784, 14.91], [-1.46, 1.373, 14.633], [-9.211, 1.374, 14.709], [-6.765, 2.673, 15.14], [-14.511, 2.646, 15.123], [-7.575, 1.131, 15.177], [-15.334, 1.118, 15.164], [-2.279, 2.755, 15.349], [-10.008, 2.757, 15.486], [-5.28, 2.851, 16.039], [-13.029, 2.773, 16.032], [-4.11, 5.59, 16.504], [-11.858, 5.519, 16.464], [-5.079, 1.387, 17.004], [-12.854, 1.282, 16.984], [-5.304, 4.385, 16.974], [-13.066, 4.3, 16.949], [-0.045, 0.522, 16.768], [-7.752, 0.508, 16.766], [-2.118, 2.47, 17.003], [-9.834, 2.427, 17.159], [-2.726, 5.34, 17.468], [-10.467, 5.29, 17.338], [-1.518, 0.967, 17.563], [-9.267, 0.854, 17.518], [-6.351, 5.854, 17.656], [-14.11, 5.677, 17.568], [-2.234, 3.621, 18.482], [-1.466, 1.553, 19.631], [-0.456, 4.942, 19.469], [-4.372, 2.227, 19.005], [-3.334, 5.731, 19.311], [-7.644, 3.789, 19.428], [-6.58, 1.478, 19.525], [-5.411, 4.431, 19.09], [-9.712, 2.692, 19.074], [-8.634, 6.057, 19.594], [-12.931, 3.96, 19.097], [-12.04, 1.71, 18.932], [-10.684, 4.947, 19.21], [-14.921, 2.666, 19.463], [-13.899, 6.075, 19.639], [-1.989, 5.455, 21.203], [-1.001, 3.278, 21.121], [0.079, 0.998, 21.239], [-3.996, 4.255, 21.052], [-3.078, 2.108, 21.13], [-7.05, 5.376, 21.131], [-6.036, 3.158, 21.096], [-4.977, 0.847, 21.055], [-9.249, 4.352, 21.116], [-8.21, 2.164, 21.131], [-12.234, 5.435, 21.092], [-11.284, 3.249, 20.939], [-10.312, 1.061, 21.045], [-14.336, 4.307, 21.143], [-13.283, 2.138, 21.103], [-2.486, 3.779, 22.904], [-1.454, 1.533, 22.904], [-0.422, 4.902, 22.904], [-4.551, 2.656, 22.904], [-3.519, 6.025, 22.904], [-7.648, 3.779, 22.904], [-6.616, 1.533, 22.904], [-5.583, 4.902, 22.904], [-9.712, 2.656, 22.904], [-8.68, 6.025, 22.904], [-12.809, 3.779, 22.904], [-11.777, 1.533, 22.904], [-10.745, 4.902, 22.904], [-14.874, 2.656, 22.904], [-13.842, 6.025, 22.904], [-1.97, 5.463, 24.638], [-0.938, 3.218, 24.638], [0.094, 0.972, 24.638], [-4.035, 4.341, 24.638], [-3.002, 2.095, 24.638], [-7.132, 5.463, 24.638], [-6.099, 3.218, 24.638], [-5.067, 0.972, 24.638], [-9.196, 4.341, 24.638], [-8.164, 2.095, 24.638], [-12.293, 5.463, 24.638], [-11.261, 3.218, 24.638], [-10.228, 0.972, 24.638], [-14.358, 4.341, 24.638], [-13.325, 2.095, 24.638]]}, "notes_on_the_results": {"warnings": ["The film wasn't laid on the reconstruction whose surface energy is given, but on a costlier one. On the lower one its height, its structure and any barrier could differ a good deal."], "why_null": "Values of work_of_adhesion_J_per_m2, work_to_part_J_per_m2, work_to_part_before_sides_relax_J_per_m2, work_to_part_by_PET_MAD_J_per_m2, given_back_as_sides_relax_J_per_m2, contact_angle_degrees, electron_barrier_with_HSE06_edges_eV and barrier_range_over_the_middle_atoms_eV that aren't known to be sound are left out."}, "run_times": ["search of a film's placings with PET-MAD (172 atoms): 158 s on 16 vCPUs (AMD EPYC).", "r²SCAN+rVV10 relaxation of a slab (172 atoms): 407 s on 60 vCPUs (AMD EPYC).", "r²SCAN+rVV10 relaxation of a slab, 5 runs (60 to 112 atoms): 122 to 4,829 s each on 16 vCPUs (AMD EPYC, Intel Xeon).", "r²SCAN+rVV10 levels of a slab (172 atoms): 206 s on 60 vCPUs (Intel Xeon)."]}